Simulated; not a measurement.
{"formula": "Y2Pd2Ge", "space_group": "C2/c", "property": "relaxed structure and formation energy", "method": {"name": "r²SCAN", "program": "dft", "known_error": "On alloys and other crystals with few anions or none in our tests, it missed measured formation enthalpies by 0.05 eV per atom and volumes by 1.5% on average. Its competing phases and elements may have used any of our builds. Put on one zero, their energies agreed within 0.13 meV per atom in nine of ten, but about one magnetic run in fifty ended in another state."}, "notes": ["The hull is built from a list of measured and predicted phases of these elements, in the same method. Most of those were relaxed by a learned potential and then loosely by DFT, which in a few left the potential's cell as it was.", "In our tests the cohesive energies of 22 transition metals missed by 0.4 eV per atom on average, and a compound carries its elements' errors in proportion.", "The states at the Fermi level are averaged over about 0.1 eV.", "The formation energy is relative to hcp Y (ferromagnetic in r²SCAN, unlike the real metal; the moments lower that metal by about 40 meV per Y atom), fcc Pd (ferromagnetic in r²SCAN, unlike the real metal; the moments lower that metal by about 10 meV per Pd atom) and diamond Ge."], "structure": {"cell": {"a": 9.511, "b": 6.022, "c": 7.522, "beta": 109.77}, "sites": [["Y", "8f", 0.1619, 0.1159, 0.1572], ["Pd", "8f", 0.1159, 0.3756, 0.4703], ["Ge", "4e", 0, 0.7158, 0.25]], "relaxed_in": "r²SCAN", "before_relaxation": {"source": "a calculated one from the Alexandria database", "space_group": "C2/c", "cell": {"a": 9.59, "b": 6.04, "c": 7.545, "beta": 109.27}, "sites": [["Y", "8f", 0.1611, 0.1156, 0.1561], ["Pd", "8f", 0.1167, 0.3753, 0.4711], ["Ge", "4e", 0, 0.7148, 0.25]]}}, "values": {"formation_energy_eV_per_atom": -0.936, "energy_above_hull_meV_per_atom": 64, "cohesive_energy_eV_per_atom": 5.0, "band_gap_eV": 0.0, "states_at_fermi_level_per_eV_per_atom": 0.33, "unenhanced_sommerfeld_coefficient_mJ_per_K2_per_mol_of_atoms": 0.77, "density_g_per_cm3": 7.59, "volume_Å3_per_atom": 20.27, "magnetic_order": "none", "dimensions_of_bonding": 3, "is_polar": false, "nearest_neighbours_Å": {"Pd–Ge": 2.63, "Y–Pd": 2.88}, "neighbours": {"Y": "6 Pd at 2.88 to 3.34 Å, 3 Ge (1 at 3.06, 1 at 3.10 and 1 at 3.11 Å) and 5 Y at 3.48 to 3.79 Å", "Pd": "2 Ge at 2.63 and 2.74 Å, 3 Pd (1 at 2.82, 1 at 2.87 and 1 at 3.30 Å) and 6 Y at 2.88 to 3.34 Å", "Ge": "4 Pd (2 at 2.63 and 2 at 2.74 Å) and 6 Y (2 at 3.06, 2 at 3.10 and 2 at 3.11 Å)"}, "lowest_mixture_of_other_formulas": [{"formula": "YPdGe", "space_group": "Pmmn", "share_of_atoms": 0.6, "formation_energy_eV_per_atom": -1.053, "structure_is_by_analogy": true}, {"formula": "YPd", "space_group": "Cmcm", "share_of_atoms": 0.4, "formation_energy_eV_per_atom": -0.921, "structure_is_from": "the Materials Project"}], "energy_above_that_mixture_meV_per_atom": 64}, "notes_on_the_results": {"notes": ["DFT reaches this structure both by itself and after a learned potential has taken the relaxation's first steps. No distortion of lower symmetry was looked for, except any that an order of spins or orbitals brings, so the crystal may be unstable against one.", "Another structure of this formula, one built by analogy with a form of Y₂Pd₂Pb, in space group P4/mbm, lies 83 meV per atom above the crystal.", "No lower state came from starting with parallel spins."]}, "run_times": {"relaxation_and_ground_state": ["The learned potential PET-MAD, first guess at the structure, which DFT may not use (10 atoms): 14 s on 4 vCPUs (AMD EPYC).", "r²SCAN single point, 3 runs (10 atoms): from 13 s (192 k-points, light settings) to 19 s (48 k-points, spin-polarised) on 4 vCPUs (AMD EPYC), summing to 50 s.", "r²SCAN single point, 3 runs (10 atoms): from 9 s (192 k-points, spin-polarised, light settings) to 10 s (432 k-points) on 16 vCPUs (AMD EPYC), summing to 29 s.", "r²SCAN relaxation, 3 runs (10 atoms): from 9 s (75 k-points, 4 steps) to 19 s (192 k-points, 8 steps) on 16 vCPUs (AMD EPYC), summing to 38 s.", "r²SCAN single point with band energies (10 atoms, 240 k-points, bands at 320 k-points): 14 s on 16 vCPUs (AMD EPYC).", "Together these used 26 vCPU-minutes."]}}